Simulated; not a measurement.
{"formula": "La6Ru2Sn", "space_group": "C2/m", "property": "relaxed structure and formation energy", "method": {"name": "r²SCAN", "program": "dft", "known_error": "On alloys and other crystals with few anions or none in our tests, it missed measured formation enthalpies by 0.05 eV per atom and volumes by 1.5% on average. Its competing phases and elements may have used any of our builds. Put on one zero, their energies agreed within 0.13 meV per atom in nine of ten, but about one magnetic run in fifty ended in another state."}, "notes": ["DFT took every step of the relaxation. No distortion of lower symmetry was looked for, except any that an order of spins or orbitals brings, so the crystal may be unstable against one.", "The values with spin–orbit coupling rest on a further run, with no atom moved. All the others leave it out.", "The hull is built from a list of measured and predicted phases of these elements, in the same method. Most of those were relaxed by a learned potential and then loosely by DFT, which in a few left the potential's cell as it was.", "In our tests the cohesive energies of 22 transition metals missed by 0.4 eV per atom on average, and a compound carries its elements' errors in proportion.", "The states at the Fermi level are averaged over about 0.1 eV.", "A label such as La1 counts that element's sites, in the structure's order.", "The formation energy is relative to double hcp La, hcp Ru and grey Sn.", "Our list of phases has no other structure of this formula, so none was compared.", "r²SCAN puts grey tin, the reference for Sn, about 0.1 eV per atom too far below white tin, the metal (against the real difference in Mehl et al., arXiv:2010.07168). So a metal's formation energy can be about 0.1 eV too high for each Sn atom, as our fit to measured intermetallics also finds, with a wide scatter. That changes its energy above the hull only where elemental Sn is a competing phase."], "caution": "Some of these results are doubtful; see the notes after them.", "values": {"formation_energy_eV_per_atom": -0.406, "energy_above_hull_meV_per_atom": 77, "cohesive_energy_eV_per_atom": 4.79, "band_gap_eV": 0.0, "states_at_fermi_level_per_eV_per_atom": 0.78, "unenhanced_sommerfeld_coefficient_mJ_per_K2_per_mol_of_atoms": 1.84, "density_g_per_cm3": 7.23, "volume_Å3_per_atom": 29.45, "magnetic_order": "none", "formation_energy_with_spin_orbit_eV_per_atom": -0.404, "band_gap_with_spin_orbit_eV": 0.0, "states_at_fermi_level_with_spin_orbit_per_eV_per_atom": 0.78, "dimensions_of_bonding": 3, "is_polar": false, "nearest_neighbours_Å": {"La–Ru": 2.45, "La–Sn": 3.47}, "neighbours": {"La1": "3 Ru (1 at 2.95 and 2 at 2.97 Å), 8 La at 3.37 to 3.89 Å and 1 Sn at 3.47 Å", "La2": "1 Ru at 2.45 Å, 3 Sn (2 at 3.48 and 1 at 3.63 Å) and 6 La (2 at 3.51, 2 at 3.72 and 2 at 3.74 Å)", "La3": "4 Ru (2 at 3.13, 1 at 3.42 and 1 at 3.86 Å), 10 La at 3.37 to 4.17 Å and 2 Sn at 4.19 Å", "Ru": "8 La (1 at 2.45, 6 at 2.95 to 3.42 and 1 at 3.86 Å) and 2 Ru at 3.46 Å", "Sn": "12 La (8 at 3.47 to 3.63 and 4 at 4.19 Å)"}, "lowest_mixture_of_other_formulas": [{"formula": "La5RuSn2", "space_group": "Pbam", "share_of_atoms": 0.444, "formation_energy_eV_per_atom": -0.713, "structure_is_from": "Alexandria"}, {"formula": "La2Ru", "space_group": "Pnma", "share_of_atoms": 0.417, "formation_energy_eV_per_atom": -0.319, "structure_is_from": "OQMD"}, {"formula": "La4Ru", "space_group": "I4_1/amd", "share_of_atoms": 0.139, "formation_energy_eV_per_atom": -0.244, "structure_is_from": "Alexandria"}], "energy_above_that_mixture_meV_per_atom": 77}, "structure": {"cell": {"a": 11.306, "b": 4.998, "c": 9.435, "beta": 96.1}, "sites": [["La", "4i", 0.0967, 0, 0.3621], ["La", "4i", 0.297, 0, 0.8881], ["La", "4i", 0.3961, 0, 0.3208], ["Ru", "4i", 0.2605, 0, 0.6279], ["Sn", "2a", 0, 0, 0]], "relaxed_in": "r²SCAN", "before_relaxation": {"source": "a calculated one from the Alexandria database", "space_group": "C2/m", "cell": {"a": 11.293, "b": 5.001, "c": 9.417, "beta": 95.77}, "sites": [["La", "4i", 0.0952, 0, 0.3604], ["La", "4i", 0.2987, 0, 0.8906], ["La", "4i", 0.395, 0, 0.3232], ["Ru", "4i", 0.26, 0, 0.622], ["Sn", "2a", 0, 0, 0]]}}, "notes_on_the_results": {"notes": ["Started from a learned potential's guess instead, DFT relaxes the crystal into another form, which isn't clearly lower.", "No lower state came from starting with parallel or opposed spins."]}, "run_times": {"relaxation_and_ground_state": ["The learned potential PET-MAD, first guess at the structure, which DFT may not use (9 atoms): 19 s on 4 vCPUs (Intel Xeon).", "r²SCAN single point, 5 runs (9 atoms): from 14 s (128 k-points, light settings) to 32 s (50 k-points, spin-polarised) on 4 vCPUs, summing to 1.8 min.", "r²SCAN single point, 19 runs: from 10 s (9 atoms, 360 k-points) to 45 s (9 atoms, 360 k-points, spin-polarised) on 16 vCPUs (AMD EPYC), summing to 7.0 min.", "r²SCAN relaxation, 3 runs (9 atoms): from 11 s (72 k-points, 6 steps) to 29 s (160 k-points, 7 steps) on 16 vCPUs, summing to 61 s.", "r²SCAN single point with band energies (9 atoms, 200 k-points, bands at 242 k-points): 25 s on 16 vCPUs (AMD EPYC).", "r²SCAN single point with density of states (9 atoms, 81 k-points, 648-point k-mesh for the density of states): 11 s on 16 vCPUs (AMD EPYC).", "r²SCAN+SOC single point with density of states (9 atoms, 81 k-points, 648-point k-mesh for the density of states): 55 s on 16 vCPUs (AMD EPYC).", "Together these used 2.7 vCPU-hours."]}}